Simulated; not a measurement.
{"step": "Mo(HI)(NH)I3* → Mo(NH)I3* + HI*", "face": "β-Mo₂N(001)", "about": "Part of a network of reactions for the thermal atomic layer deposition of Mo2N on itself. In rev-vdW-DF2 it had the lowest surface energy of 12 endings with the film's own formula, of 8 low-index faces that aren't polar, each in its smallest cell. In rev-vdW-DF2's tests of this slab with Cl, CO and an adatom, a finer k-mesh than the energies' moved an energy of adsorption by up to 0.03 eV (1.3%), a wider cell (where the site was the same) by 0.01 eV (0.4%), and more held layers by 0.01 eV (0.6%), where the percentages are of those energies' mean size. In rev-vdW-DF2 3.5% of the bulk crystal's phonon modes are imaginary, down to 125i cm⁻¹, so it may distort, though this slab didn't. By that functional's static energies this ending would take up more N wherever the film is stable, so a lone fragment here binds to a face that would probably be partly covered. Vibrations are taken on a rigid slab, so by the reduced mass the stretch of a bond to one of its N, other than H's, can be a quarter or more too low. The film is taken to be this form of the crystal, though it may grow in another, or be amorphous.", "method": "Plane-wave PAW DFT in our DFT code. rev-vdW-DF2 made the structures and vibrations, from starts that learned potentials proposed, and r²SCAN+rVV10, optB88-vdW and RPBE are single points on those structures. optB88-vdW is close kin to rev-vdW-DF2, so their agreement shows little, and RPBE has no dispersion, so it binds large fragments too weakly. A star marks what is adsorbed. Each fragment is alone in its cell on a clean face, where a film that grows is crowded and rough. Energies are electronic, with no zero-point energy unless they say so. The slab is Mo72N36, with its lowest 72 atoms held, in a cell of 1.08 nm² by 30 Å, with a dipole correction. Its k-mesh is 2×2 shifted for structures and 3×3 shifted for energies, which are extrapolated from a Gaussian smearing of 0.2 eV. Each energy had a search for lower electronic states. rev-vdW-DF2's also tested for a magnet, and the other methods have spin only where it found one. Wavenumbers are with the slab held still, so by the reduced mass the stretch of a bond to one of its atoms is too low, by up to about half where that atom is much the lighter. Reactants and products are each at their lowest found, and apart, from runs that aren't among those timed here. Atoms count as bonded within 1.22 times the sum of their covalent radii plus 0.1 Å, and hollows of different stacking aren't told apart.", "search": "The learned potential PET-MAD began 36 scans and 80 guesses with the bonds half made, and refined the lowest, which it also tried at 24 other places. Another learned potential climbed from 32 copies of the lowest tops. DFT tried 2 of the lowest paths, and a lower one may exist. Moves between sites and conformers are taken to be faster than the step. One calculator jumped between all these structures, which is the likely cause of any warning on its trajectory's energy.", "known_errors": ["Against 15 barriers of small molecules on Ru, Rh, Ir and NiAl, derived from measurements (three are those of functionals that match molecular beams, one of them RPBE), the mean absolute error was 0.41 eV (46% of the mean size) in rev-vdW-DF2, 0.50 (55%) in r²SCAN+rVV10, 0.35 (39%) in optB88-vdW and 0.16 (18%) in RPBE. On average rev-vdW-DF2 put the 7 from the gas 0.56 eV (77%) too low, the 5 splittings on the surface 0.29 eV (31%) too low and the 3 recombinations 0.28 eV (22%) too high. In rev-vdW-DF2, 29 differences between them of over 0.2 eV (0.87 on average) were 58% off, and 86% had the right sign. So rev-vdW-DF2 missed our pass mark (0.2 eV and 25%, with differences under 50% off and 85% right in sign). RPBE met it. Trends between faces are barely tested. No measured case had a halogen, a precursor or a large ligand, or was on Mo or a silicide.", "In all 26 whole reactions that were checked against tabulated enthalpies (of metal halides, carbonyls and RuO₄), all four methods put the way from the gaseous precursor to the film too far uphill, by a mean 1.6 to 1.9 eV a molecule (47% to 57% of the mean size). Their spread doesn't show this error, and how it's shared among the steps is unknown.", "A random 162 steps were searched again on PET-MAD alone, about three times as hard and from another seed. In rev-vdW-DF2 its top was over 0.1 eV lower (about 14% of a typical barrier) in 24, and that much higher in 11. Only 10 of the lower ones were converged saddles that lead to the products, and those were at most 0.5 eV lower.", "As a test of the program alone, VASP made r²SCAN+rVV10 single points on the same structures for 1099 steps of smaller fragments without spin. Its barriers differed from our DFT code's by a mean 0.004 eV (0.6% of their mean size), and by at most 0.03."], "outcome": "On the lowest proposed path DFT couldn't converge this step's saddle, so the barrier is only an estimate, which may be too high or too low. The top is no stationary point: DFT relaxed it with its reacting coordinates held where PET-MAD's path was highest, and with springs on any other bond within the adsorbate that was about to part. ", "reaction_energy_eV": {"rev-vdW-DF2": -0.46, "r²SCAN+rVV10": -0.4, "optB88-vdW": -0.4, "RPBE": -0.29, "range": "0.17 eV, 44% of their mean size (0.06 eV without RPBE)", "signs": "agree"}, "in_rev-vdW-DF2": {"apart": {"Mo(HI)(NH)I3*": "Mo to 4 Mo; I to 1 Mo (×2); I to 2 Mo; N to 1 Mo", "Mo(NH)I3*": "Mo to 4 Mo; I to 1 Mo (×3); N to 1 Mo", "HI*": "I to 2 Mo"}, "at_the_top": {"bonds_to_the_slab_Å": {"Mo1–Mo(s)": [2.88, 2.9, 3.01, 3.01], "I4–Mo(s)": [2.77], "I5–Mo(s)": [2.81], "I6–Mo(s)": [2.81], "N7–Mo(s)": [2.02]}, "own_bonds_Å": {"Mo1–H3": 2.03, "I2–H3": 1.8, "Mo1–I4": 3.11, "Mo1–I5": 2.82, "Mo1–I6": 2.83, "Mo1–N7": 1.87, "N7–H8": 1.03}, "bader_charge_e": -1.18, "bader_charges_e": {"Mo1": 0.91, "I2": -0.11, "H3": -0.13, "I4": -0.4, "I5": -0.36, "I6": -0.36, "N7": -1.12, "H8": 0.39}, "work_function_eV": {"clean": 4.15, "with_it": 4.81}, "d_band_centre_of_the_bonded_atoms_when_clean_eV": -0.3, "largest_move_of_a_slab_atom_Å": 0.19, "wavenumbers_cm-1": "20i 12 18 33 44 45 58 61 78 103 112 118 122 141 150 222 377 425 489 497 674 796 1018 3341", "structure_Å": "Mo1 0.00 0.00 1.87; I2 -0.10 0.10 5.61; H3 -0.30 0.33 3.84; I4 -2.17 2.20 2.28; I5 1.87 2.03 2.43; I6 -2.08 -1.82 2.43; N7 1.30 -1.34 1.88; H8 1.71 -1.79 2.72; Mo(s) 1.55 1.41 -0.29; Mo(s) -1.44 -1.54 -0.29; Mo(s) -1.37 1.39 -0.25; Mo(s) 1.48 -1.51 -0.12"}}, "doubts": ["Some of these results are doubtful; see the notes after them."], "notes_on_the_results": {"doubts": ["Mo(HI)(NH)I3* had the program's warning on its electronic state: density in vacuum.", "Mo(NH)I3* had the program's warning on its electronic state: density in vacuum."]}, "run_times": ["a search for a fragment's poses with the learned potential PET-MAD (116 atoms): 1,262 s on 16 vCPUs (Intel Xeon).", "a search for a step's saddles with the learned potential PET-MAD (116 atoms): 5,955 s on 16 vCPUs (AMD EPYC).", "rev-vdW-DF2 search for a saddle and its ends in our DFT code, with the learned potential PET-MAD choosing the steps, 2 runs (116 atoms): 1,899 to 4,405 s each on 16 vCPUs (Intel Xeon).", "rev-vdW-DF2 relaxation of a slab in our DFT code (108 atoms): 56 s on 16 vCPUs (AMD EPYC).", "rev-vdW-DF2 single point on a slab in our DFT code, with a search for lower electronic states, 3 runs (108 to 116 atoms): 44 to 734 s each on 16 vCPUs (AMD EPYC, Intel Xeon).", "r²SCAN+rVV10 single point on a slab in our DFT code, with a search for lower electronic states, 2 runs (108 to 116 atoms): 206 to 321 s each on 16 vCPUs (AMD EPYC).", "optB88-vdW single point on a slab in our DFT code, with a search for lower electronic states, 2 runs (108 to 116 atoms): 107 to 265 s each on 16 vCPUs (AMD EPYC, Intel Xeon).", "RPBE single point on a slab in our DFT code, with a search for lower electronic states, 2 runs (108 to 116 atoms): 61 to 166 s each on 16 vCPUs (AMD EPYC, Intel Xeon).", "searches for saddles and their ends with a learned potential, and not DFT (116 atoms): 48 s on one shared H100.", "rev-vdW-DF2 force constants of an adsorbate by finite differences in our DFT code, 2 runs (116 atoms): 565 to 775 s each on 16 vCPUs (AMD EPYC)."]}